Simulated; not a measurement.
{"material": "P4₁2₁2 Ti₅Si₄(001) on Fm-3m HfN(100)", "family": "joints between two conductors", "design": {"substrate": "HfN", "film": "Ti5Si4", "fit": 1}, "method": "One abrupt interface between two stoichiometric slabs in vacuum, at 0 K, with the film strained to the substrate. Indices are on the axes of each space group's standard setting. Each crystal was relaxed beforehand in r²SCAN+rVV10 in VASP. The learned potential PET-MAD ranked its faces and endings, and with D3 chose the arrangement, and but for magnetic metals and some other magnets set the film's thinning and inner displacements and each slab's far face, which DFT holds as they are. r²SCAN+rVV10 in our DFT code (PAW, 480 eV, dipole correction) relaxed up to 6 Å on each side of the interface, and the same atoms of each slab alone, for up to three pairs of endings. The values are those of the pair with the highest work of separation less the cost of its two cuts, which is the potential's less what the bare slabs gain in DFT.", "check_against_measurements": {"summary": "The works were compared with published values for 30 pairs. The 6 pairs of solid elements, whose values rest on estimated surface energies, were 0.27 J/m² off (root mean square), but the 24 of a metal on a carbide, nitride or boride, mostly measured as liquid drops and then raised by 28% (the median by which the solid metals' calculated surface energies exceed their liquids' measured surface tensions), were 1.3 J/m² too high on average, and their differences hardly beat predicting none (1.15 against 1.26 J/m²). The work functions of 41 faces, nearly all of elements, were 0.31 eV off, and 0.11 eV too low on average. Works between other compounds, and the distance, are unchecked. About a fifth of the library was added after this comparison: most of its magnets, ordered alloys and semimetals, every crystal of over 24 atoms, and those with Pr, Nd or a noble gas.", "properties": {"work of separation": {"bar": "missed, with an error in a change of 1.18 J/m², against a bar of 0.45 and 1.44 for predicting no change", "least_change_taken_as_resolved": "1.45 J/m²"}, "contact potential": {"bar": "missed, with an error in a change of 0.41 eV, against a bar of 0.30 and 0.82 for predicting no change", "least_change_taken_as_resolved": "0.45 eV"}}}, "warnings": ["Only those faces of Ti₅Si₄ that have small cells were tried, so it may have one of lower energy.", "Nothing tests how far the two crystals would react in time, or whether this interface could be grown. Other faces, endings or oxygen contents can give very different values."], "substrate": {"formula": "HfN", "space_group": "Fm-3m", "lattice_lengths_A": [4.514, 4.514, 4.514], "face": "(100)", "cells_in_the_ending": 1, "outer_planes_before_relaxing": "HfN, HfN at 2.3 Å", "on_the_relaxed_bare_face": "each element's outermost atom lies at a depth of 0.0 Å for N and 0.2 Å for Hf", "bare_work_function_eV": 2.15}, "film": {"formula": "Ti5Si4", "space_group": "P4_12_12", "lattice_lengths_A": [6.679, 6.679, 12.144], "face": "(001)", "cells_in_the_ending": 1, "outer_planes_before_relaxing": "Ti, Ti at 0.4 Å, Si₂ at 0.9 Å, Ti₂ at 1.5 Å", "on_the_relaxed_bare_face": "each element's outermost atom lies at a depth of 0.0 Å for Ti and 0.4 Å for Si", "note": "The lattice lengths are the unstrained crystal's, and the bare levels the strained film's.", "bare_work_function_eV": 3.64}, "fit": "2 cells of Ti₅Si₄(001) on 9 of HfN(100), with [1-10] along [011], in 91.7 Å² and 180 atoms; the film is strained by +1.4% and +1.4% in the plane and −0.5% along its normal", "values": {"work_of_separation_J_per_m2": 2.39, "shortest_distance_across_A": 2.05, "contact_potential_eV": 1.49}, "standard_errors": {"work_of_separation_J_per_m2": 0.07, "contact_potential_eV": 0.2, "shortest_distance_across_A": 0.11}, "definitions": {"work_of_separation_J_per_m2": "The energy to part the interface into two relaxed slabs, with the film still strained.", "shortest_distance_across_A": "The shortest distance between an atom of the substrate and one of the film.", "contact_potential_eV": "The film's work function less the substrate's, on the bare faces that join.", "standard_errors": "Rough allowances for tied endings, a field in a slab, charge in r²SCAN's bands or a semimetal's gap on the k-mesh. They aren't statistical, and leave out the method's own error."}, "search": ["the learned potential PET-MAD, with D3's dispersion, relaxed 30 placings of 3 pairs of endings, and has a work of separation of 2.29 J/m² for this one", "HfN ends, before relaxing and in one cell of its face, in HfN, HfN at 2.3 Å", "Ti₅Si₄ ends, before relaxing and in one cell of its face, in Ti, Ti at 0.4 Å, Si₂ at 0.9 Å, Ti₂ at 1.5 Å", "Ti₅Si₄ is chiral, and the search may have laid it in either hand"], "other_endings": ["in the same DFT with Ti₅Si₄ ending in Si, Ti at 0.4 Å, Ti at 0.8 Å, Ti at 1.2 Å (the cut goes through a plane of Si₂, and leaves it partly filled, with Si), which ranks 0.01 J/m² behind: contact potential +1.88 eV and work of separation 2.53 J/m², with a bare work function of 4.03 eV for Ti₅Si₄ and Si–N nearest across (its joined cell's furthest atom, of Si, moved 2.19 Å; less sure, for a rearranged joined cell)", "in the same DFT with Ti₅Si₄ ending in Ti, Si₂ at 0.5 Å, Ti₂ at 1.1 Å, Si₂ at 1.8 Å, which ranks 0.13 J/m² behind: contact potential +2.26 eV and work of separation 2.26 J/m², with a bare work function of 4.41 eV for Ti₅Si₄ and Si–N nearest across (its joined cell's furthest atom, of Si, moved 0.89 Å)", "another pair of endings ties with the first, in this ranking or in the potential's alone, so its values could have come first"], "bonding": "shortest distance across 2.05 Å (Ti–N, the film's atom first); contacts within 1.17 times their covalent radii and 0.7 Å of both atoms' shortest: Ti–N 5.5 per nm² at 2.05–2.67 Å, Si–N 1.1 per nm² at 2.11 Å, Si–Hf 4.4 per nm² at 2.72–2.87 Å, Ti–Hf 6.5 per nm² at 2.75–3.72 Å", "structure": {"cell_A": [[9.576, 0.0, 0.0], [0.0, 9.576, 0.0], [0.0, 0.0, 38.4]], "symbols": "Hf N Hf N Hf N Hf N Hf N Hf N Hf N Hf N Hf N Hf N Hf N Hf N Hf N Hf N Hf N Hf N Hf N Hf N Hf N Hf N Hf N Hf N Hf N Hf N Hf N Hf N Hf N Hf N Hf N Hf N Hf N Hf N Hf N Hf N Hf N Hf N Hf N Hf N Hf N Hf N Hf N Hf N Hf N Hf N Hf N Hf N Hf N Hf N Hf N Hf N Hf N Hf N Hf N Hf N Ti Si Si Ti Ti Si Si Ti Ti Ti Si Si Ti Ti Si Si Ti Ti Ti Si Si Ti Ti Si Si Ti Ti Ti Si Si Ti Ti Si Si Ti Ti Ti Si Si Ti Ti Si Si Ti Ti Ti Si Si Ti Ti Si Si Ti Ti Ti Si Si Ti Ti Si Si Ti Ti Ti Si Si Ti Ti Si Si Ti Ti", "substrate_atoms": 108, "positions_from_the_learned_potential_A": [[1.6, 1.6, 7.12], [0.01, 9.58, 6.91], [0.0, 9.57, 9.28], [1.6, 1.6, 9.25], [1.6, 1.6, 11.53], [0.0, 0.0, 11.53], [9.57, 0.01, 13.77], [1.6, 1.6, 13.79], [1.6, 1.62, 16.07], [0.02, 0.01, 16.11], [0.03, 0.01, 18.41], [1.61, 1.56, 18.35], [1.6, 4.79, 7.12], [0.01, 3.19, 6.91], [0.0, 3.19, 9.28], [1.6, 4.79, 9.25], [1.6, 4.79, 11.53], [0.0, 3.19, 11.53], [0.0, 3.19, 13.79], [1.59, 4.79, 13.8], [1.58, 4.77, 16.08], [0.0, 3.19, 16.16], [9.53, 3.16, 18.56], [1.56, 4.82, 18.31], [1.6, 7.98, 7.12], [0.01, 6.38, 6.91], [0.0, 6.38, 9.28], [1.6, 7.98, 9.25], [1.6, 7.98, 11.53], [0.0, 6.38, 11.53], [9.57, 6.37, 13.77], [1.6, 7.98, 13.73], [1.58, 7.98, 15.94], [9.57, 6.38, 16.07], [9.51, 6.47, 18.33], [1.59, 7.98, 18.06], [4.79, 1.6, 7.12], [3.2, 9.58, 6.91], [3.19, 9.57, 9.28], [4.79, 1.6, 9.25], [4.79, 1.6, 11.53], [3.19, 0.0, 11.53], [3.2, 0.01, 13.77], [4.79, 1.6, 13.77], [4.79, 1.62, 16.03], [3.2, 0.0, 16.02], [3.21, 9.53, 18.24], [4.81, 1.6, 18.19], [4.79, 4.79, 7.12], [3.2, 3.19, 6.91], [3.19, 3.19, 9.28], [4.79, 4.79, 9.25], [4.79, 4.79, 11.53], [3.19, 3.19, 11.53], [3.18, 3.19, 13.79], [4.79, 4.79, 13.76], [4.78, 4.78, 16.02], [3.18, 3.2, 16.14], [3.17, 3.19, 18.55], [4.77, 4.8, 18.21], [4.79, 7.98, 7.12], [3.2, 6.38, 6.91], [3.19, 6.38, 9.28], [4.79, 7.98, 9.25], [4.79, 7.98, 11.53], [3.19, 6.38, 11.53], [3.2, 6.37, 13.78], [4.79, 7.98, 13.78], [4.8, 7.96, 16.03], [3.18, 6.38, 16.05], [3.22, 6.36, 18.27], [4.78, 7.95, 18.31], [7.98, 1.6, 7.12], [6.39, 9.58, 6.91], [6.39, 9.57, 9.28], [7.98, 1.6, 9.25], [7.98, 1.6, 11.53], [6.38, 0.0, 11.53], [6.39, 0.0, 13.78], [7.98, 1.6, 13.75], [8.0, 1.6, 16.01], [6.38, 0.01, 16.09], [6.47, 9.54, 18.34], [8.05, 1.53, 18.15], [7.98, 4.79, 7.12], [6.39, 3.19, 6.91], [6.39, 3.19, 9.28], [7.98, 4.79, 9.25], [7.98, 4.79, 11.53], [6.38, 3.19, 11.53], [6.38, 3.2, 13.79], [7.98, 4.79, 13.8], [7.97, 4.79, 16.08], [6.39, 3.19, 16.09], [6.34, 3.23, 18.36], [7.94, 4.83, 18.34], [7.98, 7.98, 7.12], [6.39, 6.38, 6.91], [6.39, 6.38, 9.28], [7.98, 7.98, 9.25], [7.98, 7.98, 11.53], [6.38, 6.38, 11.53], [6.38, 6.38, 13.79], [7.98, 7.98, 13.75], [7.98, 7.98, 15.99], [6.39, 6.38, 16.11], [6.34, 6.43, 18.45], [8.0, 8.03, 18.18], [8.65, 0.51, 31.39], [8.68, 7.45, 31.49], [3.87, 7.87, 31.08], [6.31, 7.68, 30.66], [1.45, 7.65, 30.6], [1.1, 0.46, 29.96], [1.87, 5.25, 29.89], [8.68, 5.28, 29.61], [8.67, 8.4, 29.09], [8.67, 1.86, 28.65], [1.99, 1.95, 28.33], [1.02, 6.72, 28.19], [1.43, 9.1, 27.61], [6.25, 9.07, 27.56], [3.86, 8.7, 27.04], [8.66, 0.02, 26.83], [8.65, 6.76, 26.48], [0.73, 1.94, 26.09], [2.43, 6.75, 25.71], [2.37, 9.56, 25.3], [7.17, 8.71, 25.14], [4.78, 9.14, 24.65], [0.03, 9.09, 24.55], [0.47, 6.74, 24.06], [9.03, 1.93, 23.88], [2.3, 1.89, 23.54], [2.31, 8.37, 22.92], [2.42, 5.21, 22.92], [9.33, 5.25, 22.43], [0.26, 0.44, 22.19], [9.39, 7.63, 21.58], [4.42, 8.08, 20.62], [6.89, 7.43, 21.04], [1.84, 7.89, 20.1], [2.19, 0.85, 20.68], [1.37, 5.31, 20.39], [3.87, 5.3, 31.39], [3.89, 2.66, 31.49], [8.66, 3.08, 31.08], [1.52, 2.9, 30.66], [6.24, 2.87, 30.6], [5.89, 5.25, 29.96], [6.66, 0.46, 29.89], [3.89, 0.5, 29.61], [3.88, 3.61, 29.09], [3.88, 6.65, 28.65], [6.78, 6.73, 28.33], [5.81, 1.93, 28.19], [6.21, 4.31, 27.61], [1.46, 4.29, 27.56], [8.65, 3.91, 27.04], [3.87, 4.8, 26.83], [3.86, 1.97, 26.48], [5.52, 6.73, 26.09], [7.22, 1.97, 25.71], [7.19, 4.81, 25.34], [2.43, 3.88, 25.18], [0.04, 4.27, 24.69], [4.86, 4.44, 24.44], [5.23, 1.99, 24.03], [4.31, 6.86, 23.7], [7.33, 6.66, 23.59], [7.23, 3.63, 23.07], [7.07, 0.43, 22.58], [4.24, 0.46, 22.37], [5.54, 5.56, 22.01], [4.9, 3.16, 21.71], [0.06, 2.94, 21.64], [2.51, 3.29, 21.24], [7.26, 2.36, 20.76], [7.84, 4.91, 20.5], [4.97, 1.3, 20.19]], "relaxed_positions_A": [[1.6, 1.6, 7.12], [0.01, 9.58, 6.91], [0.0, 9.57, 9.28], [1.6, 1.6, 9.25], [1.6, 1.6, 11.53], [0.0, 0.0, 11.53], [9.57, -0.0, 13.77], [1.6, 1.6, 13.76], [1.58, 1.6, 16.02], [0.01, 0.01, 16.11], [0.03, -0.0, 18.44], [1.6, 1.58, 18.3], [1.6, 4.79, 7.12], [0.01, 3.19, 6.91], [0.0, 3.19, 9.28], [1.6, 4.79, 9.25], [1.6, 4.79, 11.53], [0.0, 3.19, 11.53], [0.01, 3.19, 13.79], [1.59, 4.79, 13.77], [1.6, 4.76, 16.06], [-0.01, 3.2, 16.15], [9.54, 3.15, 18.49], [1.58, 4.8, 18.29], [1.6, 7.98, 7.12], [0.01, 6.38, 6.91], [0.0, 6.38, 9.28], [1.6, 7.98, 9.25], [1.6, 7.98, 11.53], [0.0, 6.38, 11.53], [9.57, 6.38, 13.78], [1.6, 7.98, 13.73], [1.57, 7.99, 15.94], [9.57, 6.36, 16.07], [9.52, 6.45, 18.33], [1.59, 7.98, 18.06], [4.79, 1.6, 7.12], [3.2, 9.58, 6.91], [3.19, 9.57, 9.28], [4.79, 1.6, 9.25], [4.79, 1.6, 11.53], [3.19, 0.0, 11.53], [3.19, 0.01, 13.77], [4.79, 1.59, 13.76], [4.79, 1.63, 16.03], [3.21, 0.0, 16.02], [3.2, 9.54, 18.24], [4.79, 1.59, 18.18], [4.79, 4.79, 7.12], [3.2, 3.19, 6.91], [3.19, 3.19, 9.28], [4.79, 4.79, 9.25], [4.79, 4.79, 11.53], [3.19, 3.19, 11.53], [3.19, 3.2, 13.78], [4.79, 4.78, 13.74], [4.78, 4.77, 15.99], [3.18, 3.19, 16.11], [3.17, 3.19, 18.52], [4.76, 4.8, 18.21], [4.79, 7.98, 7.12], [3.2, 6.38, 6.91], [3.19, 6.38, 9.28], [4.79, 7.98, 9.25], [4.79, 7.98, 11.53], [3.19, 6.38, 11.53], [3.2, 6.37, 13.79], [4.79, 7.99, 13.76], [4.8, 7.95, 16.02], [3.18, 6.37, 16.05], [3.21, 6.37, 18.25], [4.77, 7.95, 18.28], [7.98, 1.6, 7.12], [6.39, 9.58, 6.91], [6.39, 9.57, 9.28], [7.98, 1.6, 9.25], [7.98, 1.6, 11.53], [6.38, 0.0, 11.53], [6.39, -0.0, 13.78], [7.97, 1.6, 13.75], [8.01, 1.59, 16.0], [6.38, 0.0, 16.08], [6.46, 9.54, 18.33], [8.05, 1.53, 18.16], [7.98, 4.79, 7.12], [6.39, 3.19, 6.91], [6.39, 3.19, 9.28], [7.98, 4.79, 9.25], [7.98, 4.79, 11.53], [6.38, 3.19, 11.53], [6.38, 3.2, 13.78], [7.98, 4.78, 13.78], [7.95, 4.79, 16.07], [6.39, 3.19, 16.08], [6.34, 3.22, 18.35], [7.94, 4.82, 18.29], [7.98, 7.98, 7.12], [6.39, 6.38, 6.91], [6.39, 6.38, 9.28], [7.98, 7.98, 9.25], [7.98, 7.98, 11.53], [6.38, 6.38, 11.53], [6.39, 6.38, 13.78], [7.97, 7.97, 13.73], [8.0, 8.0, 15.98], [6.39, 6.38, 16.1], [6.34, 6.42, 18.42], [8.0, 8.02, 18.18], [8.64, 0.51, 31.42], [8.67, 7.45, 31.52], [3.86, 7.87, 31.12], [6.3, 7.69, 30.7], [1.44, 7.66, 30.63], [1.09, 0.47, 29.99], [1.86, 5.25, 29.93], [8.67, 5.29, 29.64], [8.66, 8.41, 29.12], [8.66, 1.87, 28.69], [1.98, 1.95, 28.37], [1.01, 6.73, 28.23], [1.41, 9.1, 27.64], [6.24, 9.08, 27.59], [3.85, 8.71, 27.08], [8.64, 0.02, 26.87], [8.64, 6.77, 26.51], [0.72, 1.95, 26.13], [2.42, 6.76, 25.74], [2.37, 9.57, 25.34], [7.17, 8.73, 25.15], [4.77, 9.16, 24.7], [0.02, 9.11, 24.58], [0.44, 6.74, 24.1], [9.04, 1.94, 23.91], [2.29, 1.9, 23.54], [2.31, 8.39, 22.97], [2.38, 5.18, 22.93], [9.3, 5.26, 22.44], [0.24, 0.45, 22.21], [9.43, 7.64, 21.62], [4.51, 8.19, 20.55], [6.93, 7.48, 21.02], [1.88, 7.86, 20.15], [2.23, 0.78, 20.77], [1.33, 5.3, 20.4], [3.85, 5.3, 31.42], [3.88, 2.67, 31.52], [8.65, 3.09, 31.12], [1.51, 2.9, 30.7], [6.23, 2.87, 30.63], [5.88, 5.26, 29.99], [6.65, 0.46, 29.93], [3.88, 0.5, 29.64], [3.87, 3.62, 29.12], [3.87, 6.66, 28.69], [6.77, 6.74, 28.37], [5.8, 1.94, 28.23], [6.2, 4.32, 27.64], [1.45, 4.29, 27.59], [8.64, 3.92, 27.08], [3.86, 4.81, 26.87], [3.85, 1.98, 26.51], [5.51, 6.73, 26.13], [7.2, 1.97, 25.74], [7.18, 4.82, 25.38], [2.42, 3.87, 25.21], [0.02, 4.28, 24.7], [4.84, 4.46, 24.46], [5.23, 2.0, 24.05], [4.3, 6.87, 23.74], [7.33, 6.66, 23.6], [7.24, 3.65, 23.1], [7.09, 0.49, 22.61], [4.26, 0.46, 22.41], [5.57, 5.6, 22.02], [4.88, 3.22, 21.72], [0.02, 2.95, 21.65], [2.48, 3.26, 21.23], [7.21, 2.4, 20.8], [7.86, 4.92, 20.47], [4.95, 1.31, 20.2]], "largest_force_eV_per_A": 0.064}, "run_times": ["structure search with the learned potential PET-MAD and D3 (180 atoms): 324 s on 16 vCPUs (AMD EPYC).", "r²SCAN+rVV10 relaxation of a slab in our DFT code, 7 runs (72 to 180 atoms): 64 to 1,077 s each on 16 vCPUs (AMD EPYC, Intel Xeon).", "r²SCAN+rVV10 single point of a slab in our DFT code, 7 runs (72 to 180 atoms): 52 to 582 s each on 16 vCPUs (AMD EPYC, Intel Xeon)."]}